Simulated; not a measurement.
{"formula": "AgGa3As2Se2", "space_group": "P-4m2", "property": "point defect", "of": {"defect": "F on Se's site"}, "method": {"name": "r²SCAN supercell at one k-point, searched from several starting structures in PBEsol, corrected for its size, and set against HSE06's band edges", "program": "VASP 6.6.1, with our DFT code for the band edges and the permittivity, and pydefect 0.10.1 for the correction", "known_error": "Twenty donors' levels were 0.15 eV from measured ones on average, but the seven deeper than 0.1 eV were 0.4 off and the worst 1.4; formation energies were 0.5 eV off for Schottky and Frenkel pairs, nearly all in halides, and a like calculation of neutral oxygen vacancies was 0.8 eV off."}, "notes": ["Charges from +1 to −1 were calculated, in a supercell of 64 atoms whose images lie 11.3 Å apart. There, at one mean-value k-point, away from Γ, VASP relaxed nine defect structures with PBEsol, and then, with r²SCAN, the best at each charge that the defect held. A relaxation stops, often at its first step in the second functional, once it is predicted to gain under 4 meV more in the first or 8 meV in the second, and that gain is counted. One that runs out of steps may have up to 50 meV left. The size correction (after Kumagai and Oba) uses a static permittivity of 10.4 to 11.9 by axis, from our DFT code's perturbation theory with r²SCAN. That functional gives this crystal a direct gap of only 0.45 eV, so the permittivity is a rough one, from a coarse k-mesh that avoids the points of high symmetry.", "F₂ is taken as no richer than at 1000 K and 1 bar, and all else is at 0 K.", "Only the nearest neighbours are listed, so longer bonds may be left out.", "The remaining notes are on the crystal's structure and ground state.", "r²SCAN puts Cu's and Ag's filled d levels too high, so such a compound's gap is typically 0.6 to 1.1 eV too narrow, and can close."], "values": {"host_band_gap_eV": 0.94, "stable_charges": [1, -1], "transition_levels": [{"charges": "+1/-1", "above_valence_band_eV": 0.47, "below_conduction_band_eV": 0.47}], "formation_energy_with_fermi_level_at_valence_band_top_eV": {"+1": 0.98, "-1": 1.92}, "formation_energy_with_fermi_level_in_mid_gap_eV": 1.45, "growth_for_these_energies": {"favours_the_defect": "most", "chemical_potentials_from_elements_at_0_K_eV": {"F": -3.67, "Se": -0.78}, "in_equilibrium_with": ["the phases into which the crystal would decompose, in its place", "elemental Ag", "solid GaAs from the Materials Project", "solid GaF₃ from the Materials Project", "solid GaSe from the Materials Project"]}}, "structure": {"cell": {"a": 3.992, "c": 11.979}, "sites": [["Ag", "1a", 0, 0, 0], ["Ga", "1d", 0, 0, 0.5], ["Ga", "2f", 0.5, 0.5, 0.2637], ["As", "2g", 0, 0.5, 0.3815], ["Se", "2g", 0, 0.5, 0.855]], "relaxed_in": "r²SCAN", "starting_structure": "a calculated one, made by putting other elements into a structure from the Materials Project or the Crystallography Open Database and relaxing it with the learned potential PET-OMat"}, "ground_state": {"method": "r²SCAN", "program": "our DFT code", "energy_above_hull_meV_per_atom": 16, "magnetic_order": "none"}, "notes_on_the_results": {"notes": ["Aligned by the mean electrostatic potential, HSE06's valence-band top lies 0.28 eV below r²SCAN's, and its conduction-band bottom 0.24 eV above r²SCAN's, whose gap is 0.43 eV with the supercell's settings. Unless it is said below, a deep level stays put while those edges move, so its depth changes by that edge's shift.", "The level (+1/−1) takes more than one electron at once (negative U), and there the charge 0 lies 0.42 eV higher by a hydrogen-like estimate.", "At a charge of +1, it has 2 Ga at 2.03 Å, where Se had 2 Ga at 2.45 Å and 2 Ag at 2.65 Å (of which 2 Ag are now 3.91 to 4.00 Å away), and lies 0.9 Å off the site. At a charge of −1, it has 1 Ga at 1.83 Å and 2 Ag at 2.65 Å, where Se had 2 Ga at 2.45 Å and 2 Ag at 2.65 Å (of which 1 Ga is now 3.20 Å away), and lies 1.1 Å off the site, and 2 Ag atoms have moved 1.3 Å off their sites.", "These energies put the crystal 16 meV per atom above its competing phases of other formulas, which is within the functional's error, so it is taken as level with them, which narrows the chemical potentials' range or fixes them."]}, "run_times": {"this_property": ["Our DFT code, r²SCAN single point (8 atoms, 50 k-points): 8 s on 4 vCPUs (AMD EPYC).", "Our DFT code, HSE06 single point with band energies (8 atoms, 147 k-points, bands at 1 k-point): 65 s on 16 vCPUs (AMD EPYC).", "Our DFT code, HSE06 single point (8 atoms, 147 k-points): 44 s on 16 vCPUs (AMD EPYC).", "Our DFT code, r²SCAN single point with band energies (8 atoms, 150 k-points, bands at 4 k-points): 10 s on 4 vCPUs (AMD EPYC).", "Our DFT code, r²SCAN DFPT permittivity and Born charges with their ground state (8 atoms, 50 k-points): 4.7 min on 4 vCPUs (AMD EPYC).", "Our DFT code, r²SCAN DFPT Γ-point phonons with their ground state (8 atoms, 50 k-points): 18 min on 4 vCPUs (AMD EPYC).", "pydefect, finite-size charge corrections, 8 runs: 2 to 3 s each on 4 vCPUs, summing to 19 s.", "Its runs, timed or not, include those on the perfect crystal, and any on an element, but not those behind its hull of competing phases."]}}